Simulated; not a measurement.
{"formula": "Rh4Zn3Si", "space_group": "I4/mmm", "property": "Bader charges", "method": {"name": "r²SCAN, with Bader's analysis of the density", "program": "our DFT code", "known_error": "In our tests on over 100 crystals, our DFT code's and VASP's mean charges of an element differed by 0.01 e in the median, and by about 0.3 e at most, in perchlorates, where our DFT code's match a calculation with all the electrons."}, "notes": ["Sites are numbered by element in the order of the structure's list, and are given only where an element's atoms differ by 0.05 e or more.", "A Bader charge is not an oxidation state: in a salt it's usually smaller, and in an alloy it also counts how the atoms share the space.", "Our own script averages the atoms' charges, and gives any maximum of the density on a bond between two like atoms of a non-metal or metalloid to those atoms.", "Electrons between the atoms, as in an electride, count as an atom's unless the density has a maximum there."], "values": {"mean_charges_e": {"Rh": -0.57, "Zn": 0.5, "Si": 0.79}, "charges_of_unlike_sites_e": {"Zn1": 0.56, "Zn2": 0.47}, "mean_basin_volumes_Å3": {"Rh": 15.8, "Zn": 10.2, "Si": 10.3}}, "structure": {"cell": {"a": 4.177, "c": 11.93}, "sites": [["Rh", "8g", 0, 0.5, 0.1197], ["Zn", "2a", 0, 0, 0], ["Zn", "4e", 0, 0, 0.2474], ["Si", "2b", 0, 0, 0.5]], "relaxed_in": "r²SCAN", "starting_structure": "a calculated one from the Alexandria database"}, "ground_state": {"method": "r²SCAN", "program": "our DFT code", "energy_above_hull_meV_per_atom": 12, "magnetic_order": "none"}, "notes_on_the_results": {"notes": ["The remaining notes are on the crystal's structure and ground state.", "The crystal lies 12 meV per atom above another structure of this formula, one built by analogy with a form of Rh₄Zn₃In, in space group R-3m."]}, "run_times": {"this_property": ["Our DFT code, r²SCAN single point with Bader charges (8 atoms, 864 k-points): 45 s on 4 vCPUs (Intel Xeon)."]}}